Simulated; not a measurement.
{"material": "amorphous Ti₆₆Al₂₃Hf₁₁ oxide", "family": "amorphous high-κ oxides", "design": {"base": "Ti", "second": "Al", "second_percent": 23, "third": "Hf", "third_percent": 11, "fourth": null, "fourth_percent": 0, "nitrogen": 0}, "nominal_atomic_percent": {"Al": 7.97, "Hf": 3.81, "O": 65.34, "Ti": 22.88}, "method": "One cell of this glass, which learned potentials quenched from the melt and DFT then relaxed. One cell's values scatter about the glass's. Springs kept the hot anions from pairing. So fast a quench leaves more disorder than a real glass has, and the composition may really crystallise or unmix. VASP then calculated the cells in r²SCAN+rVV10 at one k-point, without spin. A cell counts as relaxed if no force is over 0.15 eV/Å. A learned potential proposes how the ions follow a strain or a field, and directions in which it slides are pinned. That can leave one cell's modulus a fifth too high. The moduli are Voigt's averages, an upper bound. Neighbours are counted within 1.32 times the cation's usual distance to its three nearest anions, and their means are over the cations. The mean bond length averages each kind of bond's median. The formation energy is from the elements' crystals and molecules, whose runs had their own cutoff and k-meshes, with no correction. The electrons' responses are plain r²SCAN's. The spectrum is of independent electrons on a finer mesh, with the empty bands raised by HSE06's shift. Tauc's line is fitted where α is 30,000 to 200,000 per cm, and no gap is given where it ends well below the cells' lowest transitions. The index is at 633 nm, from ε∞ in a finite field, with that spectrum's dispersion.", "check_against_measurements": {"summary": "Against measurements on dense films and bulk glasses of oxides and oxynitrides, this method's mean error, and its root-mean-square error in a change, were: density 1% low and 5% (45 cases); Young's modulus 18% low and 21% (29 cases); index 1% high and 3% (34 cases); dielectric constant κ 3% low and 37% (76 cases); Tauc gap 13% low and 23% (31 cases, and 1 with no value). Over amorphous materials of all sorts, they were 1% high and 2% for 50 bond lengths, and 1% high and 13% for 53 coordination numbers. No formation energy or thermal conductivity was compared.", "properties": {"density": {"bar": "met", "least_change_taken_as_resolved": "12%"}, "Young's modulus": {"bar": "missed, with an error in a change of 21% (23% among films), against a bar of 11% and 64% for predicting no change", "least_change_taken_as_resolved": "26%"}, "refractive index": {"bar": "missed, with an error in a change of 4.1% among films, against a bar of 3.5% and 19% for predicting no change", "least_change_taken_as_resolved": "7%"}, "dielectric constant κ": {"bar": "missed, with an error in a change of 37% (45% among films), against a bar of 15% and 90% for predicting no change", "least_change_taken_as_resolved": "57%"}, "Tauc gap": {"bar": "missed, with an error in a change of 23%, against a bar of 9% and 39% for predicting no change", "least_change_taken_as_resolved": "26%"}, "mean bond length": {"bar": "missed, with an error in a change of 2.7% among films, against a bar of 2% and 22% for predicting no change", "least_change_taken_as_resolved": "4%"}, "mean coordination number": {"bar": "missed, with an error in a change of 13% (15% among films), against a bar of 10% and 69% for predicting no change", "least_change_taken_as_resolved": "17%"}}}, "atoms_in_the_cell": {"Al": 8, "Hf": 4, "O": 66, "Ti": 23}, "density_g_per_cm3": 4.472, "youngs_modulus_gpa": 140.585, "mean_coordination": 5.571, "mean_bond_length_angstrom": 1.943, "formation_energy_ev_per_atom": -3.33, "static_dielectric_constant": 22.923, "refractive_index": 2.224, "tauc_gap_ev": 4.094, "bulk_modulus_gpa": 121.008, "shear_modulus_gpa": 53.808, "electronic_dielectric_constant": 4.702, "hse06_gap_between_levels_at_gamma_ev": 4.049, "failures": [], "structure_from_the_learned_potential": {"cubic_cell_side_angstrom": 10.489, "positions_angstrom": {"Al": [[8.121, 4.984, 7.004], [2.721, 2.845, 5.972], [5.161, 7.114, 0.431], [0.48, 8.326, 6.547], [6.588, 6.218, 5.117], [1.704, 0.543, 3.831], [6.43, 4.849, 9.849], [0.844, 10.036, 9.292]], "Hf": [[4.525, 0.611, 3.76], [10.112, 8.931, 1.364], [1.674, 7.128, 9.717], [9.311, 10.287, 4.224]], "O": [[0.496, 0.503, 5.258], [9.9, 4.824, 7.395], [6.038, 7.881, 5.359], [4.049, 7.592, 1.751], [10.394, 3.458, 9.635], [7.007, 3.831, 2.71], [3.532, 6.208, 6.63], [0.142, 9.789, 7.621], [3.774, 7.022, 9.585], [5.722, 9.828, 2.832], [7.559, 10.462, 5.342], [4.83, 10.166, 5.657], [8.252, 6.405, 5.962], [6.628, 7.469, 1.603], [9.004, 1.691, 6.76], [5.552, 5.358, 0.894], [8.31, 8.807, 0.203], [6.071, 5.485, 6.769], [9.647, 8.566, 5.235], [1.887, 4.913, 8.615], [3.036, 9.546, 3.845], [0.085, 0.268, 0.416], [0.498, 6.596, 5.534], [1.999, 4.47, 5.429], [0.222, 8.499, 9.921], [3.504, 2.813, 7.666], [5.046, 0.489, 8.926], [6.365, 2.278, 7.501], [7.646, 3.859, 5.679], [7.676, 6.312, 3.668], [2.929, 1.483, 4.899], [2.144, 8.879, 6.216], [9.927, 4.896, 3.536], [8.829, 1.907, 4.034], [0.479, 9.926, 2.98], [5.279, 2.093, 2.338], [3.549, 7.209, 4.412], [0.316, 5.898, 0.166], [6.8, 0.661, 0.652], [2.09, 5.981, 3.06], [9.862, 7.24, 2.664], [8.431, 9.669, 2.519], [5.47, 8.905, 10.465], [2.584, 2.848, 0.109], [0.902, 2.156, 3.256], [8.921, 2.432, 1.372], [6.376, 2.993, 10.293], [4.348, 3.747, 5.491], [2.895, 1.085, 2.396], [1.182, 2.71, 6.919], [7.76, 4.459, 8.67], [8.427, 1.247, 9.238], [1.467, 7.755, 1.399], [2.521, 9.386, 9.434], [4.709, 8.43, 7.523], [1.033, 7.13, 7.823], [5.923, 1.982, 4.673], [0.897, 1.314, 8.881], [6.333, 6.716, 9.376], [7.307, 9.155, 7.882], [0.789, 3.935, 1.726], [3.54, 3.836, 3.071], [8.974, 6.764, 8.764], [8.164, 5.224, 0.552], [5.339, 5.412, 4.028], [4.936, 4.663, 8.76]], "Ti": [[7.091, 5.726, 2.009], [1.926, 3.076, 8.918], [6.43, 9.353, 6.252], [6.591, 1.437, 9.207], [6.819, 9.366, 1.529], [3.35, 5.359, 4.486], [9.78, 1.797, 10.246], [4.701, 6.438, 7.908], [7.674, 2.094, 5.55], [2.764, 7.904, 2.781], [9.394, 5.093, 9.546], [0.175, 1.141, 6.963], [9.422, 6.732, 4.515], [3.726, 8.566, 5.677], [6.879, 2.323, 1.439], [5.39, 3.519, 3.695], [2.389, 2.801, 1.979], [4.312, 9.352, 9.138], [9.915, 3.14, 2.923], [5.155, 3.635, 7.231], [1.049, 5.368, 6.918], [7.75, 7.972, 9.19], [0.55, 5.809, 2.095]]}}, "structure_relaxed_by_dft": {"cubic_cell_side_angstrom": 10.466, "positions_angstrom": {"Al": [[8.114, 4.979, 6.964], [2.716, 2.824, 5.96], [5.162, 7.086, 0.434], [0.456, 8.3, 6.539], [6.556, 6.246, 5.102], [1.704, 0.531, 3.819], [6.463, 4.831, 9.824], [0.835, 9.993, 9.283]], "Hf": [[4.526, 0.643, 3.734], [10.097, 8.905, 1.37], [1.686, 7.113, 9.709], [9.289, 10.276, 4.212]], "O": [[0.489, 0.51, 5.25], [9.897, 4.831, 7.38], [6.006, 7.909, 5.326], [4.071, 7.549, 1.787], [10.382, 3.43, 9.593], [7.008, 3.835, 2.698], [3.441, 6.058, 6.691], [0.104, 9.753, 7.62], [3.779, 6.969, 9.591], [5.719, 9.808, 2.846], [7.557, 10.462, 5.348], [4.822, 10.201, 5.666], [8.225, 6.408, 5.945], [6.645, 7.448, 1.582], [9.001, 1.754, 6.753], [5.57, 5.336, 0.892], [8.293, 8.819, 0.188], [6.033, 5.506, 6.741], [9.615, 8.549, 5.217], [1.858, 4.903, 8.634], [3.051, 9.519, 3.849], [0.102, 0.26, 0.432], [0.499, 6.593, 5.531], [1.967, 4.424, 5.401], [0.212, 8.461, 9.912], [3.504, 2.806, 7.647], [5.016, 0.489, 8.895], [6.366, 2.258, 7.472], [7.605, 3.874, 5.644], [7.647, 6.329, 3.659], [2.921, 1.471, 4.88], [2.111, 8.893, 6.217], [9.888, 4.885, 3.525], [8.818, 1.91, 4.032], [0.498, 9.877, 2.984], [5.26, 2.114, 2.317], [3.492, 7.187, 4.476], [0.287, 5.888, 0.165], [6.773, 0.66, 0.647], [2.082, 5.965, 3.058], [9.824, 7.215, 2.643], [8.416, 9.646, 2.515], [5.443, 8.883, 10.453], [2.576, 2.813, 0.108], [0.907, 2.126, 3.22], [8.899, 2.416, 1.372], [6.404, 2.97, 10.24], [4.327, 3.739, 5.473], [2.897, 1.059, 2.377], [1.193, 2.684, 6.927], [7.763, 4.456, 8.621], [8.438, 1.212, 9.213], [1.486, 7.711, 1.394], [2.503, 9.31, 9.403], [4.652, 8.379, 7.489], [1.043, 7.123, 7.814], [5.923, 1.989, 4.641], [0.907, 1.286, 8.874], [6.323, 6.703, 9.353], [7.227, 9.222, 7.903], [0.785, 3.926, 1.724], [3.528, 3.827, 3.063], [8.95, 6.79, 8.716], [8.154, 5.195, 0.507], [5.31, 5.418, 4.029], [4.962, 4.625, 8.754]], "Ti": [[7.119, 5.704, 1.981], [1.903, 3.061, 8.899], [6.405, 9.372, 6.24], [6.605, 1.393, 9.17], [6.8, 9.346, 1.523], [3.332, 5.334, 4.492], [9.775, 1.787, 10.234], [4.669, 6.394, 7.9], [7.652, 2.105, 5.561], [2.764, 7.866, 2.789], [9.422, 5.102, 9.447], [0.169, 1.126, 6.962], [9.389, 6.729, 4.488], [3.691, 8.623, 5.646], [6.866, 2.322, 1.427], [5.385, 3.532, 3.683], [2.384, 2.775, 1.967], [4.303, 9.329, 9.105], [9.884, 3.122, 2.92], [5.14, 3.619, 7.216], [1.098, 5.384, 6.896], [7.722, 7.987, 9.162], [0.548, 5.785, 2.083]]}}, "run_times": ["melt and quench on the learned potential PET-MAD-S 1.6 (with VASP's single points, to correct its pressure), 6 runs (98 to 101 atoms): 3,634 to 3,937 s each on 4 vCPUs (Intel Xeon).", "r²SCAN+rVV10 relaxation in VASP, 6 runs (98 to 101 atoms): 528 to 5,653 s each on 16 vCPUs (AMD EPYC).", "r²SCAN response to a field in VASP, 4 runs (101 atoms): 1,757 to 2,026 s each on 16 vCPUs (AMD EPYC).", "r²SCAN+rVV10 force constants in VASP, 4 runs (101 atoms): 788 to 1,023 s each on 16 vCPUs (AMD EPYC).", "r²SCAN+rVV10 elastic constants in VASP, 5 runs (98 to 101 atoms): 1,145 to 2,844 s each on 16 vCPUs (AMD EPYC).", "HSE06 levels in VASP, 4 runs (101 atoms): 267 to 495 s each on 16 vCPUs (AMD EPYC).", "r²SCAN optical spectrum in VASP, 4 runs (101 atoms): 566 to 852 s each on 16 vCPUs (AMD EPYC).", "r²SCAN+rVV10 elastic constants in VASP, with no result: 3,229 s on 16 vCPUs (AMD EPYC)."]}